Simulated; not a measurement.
{"formula": "HfIr4Zn2Ga", "space_group": "P4/mmm", "property": "plasma frequency and Fermi velocity", "method": {"name": "r²SCAN", "program": "The DFT code and BoltzTraP2 26.3.1", "known_error": "In our tests on 28 metals, its plasma frequencies missed the measured ones by 13% in the median and were mostly too high, most of all in the magnets Fe and FeSn, at 1.7 and 2.6 times the measured."}, "notes": ["BoltzTraP2 interpolated the bands from 168 irreducible k-points. The sums over the Fermi surface are at 300 K, without spin–orbit coupling. The plasma frequency is Drude's, unscreened. All electrons are taken to have one mean free path λ, which isn't calculated. Correlations that make electrons heavier are left out."], "structure": {"cell": {"a": 4.318, "c": 6.218}, "sites": [["Hf", "1a", 0, 0, 0], ["Ir", "4i", 0, 0.5, 0.2633], ["Zn", "1b", 0, 0, 0.5], ["Zn", "1c", 0.5, 0.5, 0], ["Ga", "1d", 0.5, 0.5, 0.5]], "relaxed_in": "r²SCAN", "starting_structure": "a calculated one from the Open Quantum Materials Database"}, "values": {"plasma_frequency_eV": 5.01, "rms_fermi_velocity_1e5_m_per_s": 9.27, "resistivity_times_mean_free_path_1e-16_ohm_m2": 18.5, "lowest_plasma_frequency_eV": 4.81, "highest_plasma_frequency_eV": 5.37, "resistivity_times_mean_free_path_along_best_axis_1e-16_ohm_m2": 16.5, "resistivity_times_mean_free_path_along_worst_axis_1e-16_ohm_m2": 19.7}, "ground_state": {"method": "r²SCAN", "program": "dft", "energy_above_hull_meV_per_atom": 1, "magnetic_order": "none"}, "notes_on_the_results": {"notes": ["The plasma frequency is 4.81 eV in the ab plane and 5.37 along c, with a root mean square of 5.01. On their own k-mesh, these sums have 0.16 states per eV and atom at the Fermi level.", "The resistivity times λ is 19.7 × 10⁻¹⁶ Ω m² in the ab plane and 16.5 along c, with a harmonic mean of 18.5."]}, "run_times": {"this_property": ["r²SCAN single point with band energies, 2 runs (8 atoms, 392 k-points): 18 s (bands at 75 k-points) and 21 s (bands at 168 k-points) on 4 vCPUs (AMD EPYC).", "r²SCAN single point with band energies (8 atoms, 392 k-points, bands at 320 k-points): 13 s on 16 vCPUs (AMD EPYC).", "BoltzTraP2, band interpolation and Boltzmann transport, 2 runs (8 atoms, 7 bands): 14 s (75 irreducible k-points) and 14 s (168 irreducible k-points) on 4 vCPUs (AMD EPYC).", "Together these used 7.9 vCPU-minutes."]}}